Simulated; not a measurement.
{"formula": "Ba3RuO6", "space_group": "P2_1/c", "property": "magnetic ground state among collinear orders", "method": {"name": "r²SCAN", "program": "dft", "known_error": "On insulators without a U in our tests, it told rightly whether a magnet has a net moment or is an antiferromagnet in 124 of 135, missed measured ordered moments by 0.4 μB on average, and gave an order to 9 of 22 that really have none. Its competing phases and elements may have used one too. Put on one zero, their energies agreed within 0.13 meV per atom in nine of ten, but about one magnetic run in fifty ended in another state."}, "notes": ["The moments are spins alone, and a site's is that within a sphere whose radius is about 0.4 of its atom's shortest bond. That holds only a third to three quarters of a 4d or 5d ion's spin.", "A label such as O1 counts that element's sites, in the structure's order."], "caution": "Some of these results are doubtful; see the notes after them.", "values": {"magnetic_order": "antiferromagnetic", "kind_of_order_is_decided_in_this_method": true, "net_moment_μB_per_formula_unit": 0.0, "site_moments_μB": {"Ru": [1.05, -1.05], "O1": [0.05, -0.05], "O2": [0.1, -0.1], "O3": [0.05, -0.05]}, "list_of_orders": [{"order": "the ground state's order (spins opposed in none of the Ru–Ru pairs at 6.06 Å, none at 6.11 Å and all at 6.27 Å)", "energy_meV_per_magnetic_atom": -1.3}, {"order": "parallel spins", "energy_meV_per_magnetic_atom": 0}, {"order": "spins opposed in half of the Ru–Ru pairs at 6.06 Å, none at 6.11 Å and all at 6.27 Å", "energy_meV_per_magnetic_atom": 3.7}, {"order": "spins opposed in half of the Ru–Ru pairs at 6.06 Å, all at 6.11 Å and all at 6.27 Å", "energy_meV_per_magnetic_atom": 4.8}, {"order": "spins opposed in all of the Ru–Ru pairs at 6.06 Å, none at 6.11 Å and all at 6.27 Å", "energy_meV_per_magnetic_atom": 5.2}]}, "structure": {"cell": {"a": 6.272, "b": 6.115, "c": 10.46, "beta": 123.67}, "sites": [["Ba", "2a", 0, 0, 0], ["Ba", "4e", 0.2732, 0.0251, 0.7568], ["Ru", "2d", 0.5, 0, 0.5], ["O", "4e", 0.2069, 0.0136, 0.294], ["O", "4e", 0.324, 0.7034, 0.0553], ["O", "4e", 0.3666, 0.2403, 0.553]], "relaxed_in": "r²SCAN", "starting_structure": "a calculated one from the Alexandria database"}, "ground_state": {"method": "r²SCAN", "program": "dft", "energy_above_hull_meV_per_atom": 57}, "notes_on_the_results": {"notes": ["By their coarse meshes of k-points, the list's energies can be several meV off.", "Spins are parallel out to 6.11 Å, and opposed in all of the Ru–Ru pairs at 6.27 Å and in all at 6.30 Å. The spins form alternating (100) layers, 5.2 Å apart.", "This is the lowest state found from nine collinear starts. The list's distances and energies, per Ru, are from rougher runs with fewer k-points, on the structure relaxed from parallel spins. With the full k-points, and relaxed only where that promised a gain, this state lies 1.3 meV per Ru below parallel spins. Relaxing this order promised next to no gain, so its structure is the one to which the parallel start relaxed. The list leaves out further states, from +5.1 up.", "Without a U, the gap in r²SCAN of a compound with moments on an open d shell can be several times too narrow.", "The ground state leaves out spin–orbit coupling, which is strong on Ru, and can change or remove the moments, and with them the order and any gap."]}}